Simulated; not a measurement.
{"formula": "ScHf4TaGe4", "space_group": "P4/m", "property": "plasma frequency and Fermi velocity", "method": {"name": "r²SCAN", "program": "The DFT code and BoltzTraP2 26.3.1", "known_error": "In our tests on 28 metals, its plasma frequencies missed the measured ones by 13% in the median and were mostly too high, most of all in the magnets Fe and FeSn, at 1.7 and 2.6 times the measured."}, "notes": ["BoltzTraP2 interpolated the bands from 434 irreducible k-points. The sums over the Fermi surface are at 300 K, without spin–orbit coupling. The plasma frequency is Drude's, unscreened. All electrons are taken to have one mean free path λ, which isn't calculated. Correlations that make electrons heavier are left out.", "These are the figures of the magnetic order that is given, and can change much with that order."], "caution": "The crystal's structure or ground state is in some doubt; see the notes after the results.", "values": {"plasma_frequency_eV": 2.93, "rms_fermi_velocity_1e5_m_per_s": 3.28, "resistivity_times_mean_free_path_1e-16_ohm_m2": 20.1, "lowest_plasma_frequency_eV": 2.89, "highest_plasma_frequency_eV": 3.01, "resistivity_times_mean_free_path_along_best_axis_1e-16_ohm_m2": 20.0, "resistivity_times_mean_free_path_along_worst_axis_1e-16_ohm_m2": 20.2, "spin_polarisation_of_current_percent": 18}, "structure": {"cell": {"a": 7.02, "c": 3.74}, "sites": [["Sc", "1a", 0, 0, 0], ["Hf", "4k", 0.1803, 0.3387, 0.5], ["Ta", "1c", 0.5, 0.5, 0], ["Ge", "4j", 0.1295, 0.6329, 0]], "relaxed_in": "r²SCAN", "starting_structure": "a calculated one, made by putting other elements into a structure from the Materials Project or the Crystallography Open Database and relaxing it with the learned potential PET-OMat"}, "ground_state": {"method": "r²SCAN", "program": "dft", "energy_above_hull_meV_per_atom": 39, "magnetic_order": "ferromagnetic"}, "notes_on_the_results": {"notes": ["The plasma frequency is 2.89 eV in the ab plane and 3.01 along c, with a root mean square of 2.93.", "The resistivity times λ is 20.2 × 10⁻¹⁶ Ω m² in the ab plane and 20.0 along c, with a harmonic mean of 20.1.", "The mean plasma frequency is 2.25 eV for the majority spin and 1.88 eV for the minority spin, which add in squares. In these sums the two spins have 0.32 and 0.24 states per eV and atom, with root-mean-square velocities of 3.34 and 3.19 × 10⁵ m/s. With one relaxation time, the current's spin polarisation is 18%, in favour of the majority spin.", "The remaining notes are on the crystal's structure and ground state.", "DFT often gives a metal weak moments that the real one lacks, so this one's may not be real."]}, "run_times": {"this_property": ["r²SCAN single point with band energies, 5 runs (10 atoms, 450 k-points, spin-polarised): from 22 s (bands at 63 k-points) to 44 s (bands at 434 k-points) on 16 vCPUs (AMD EPYC), summing to 2.7 min.", "BoltzTraP2, band interpolation and Boltzmann transport, 3 runs (10 atoms, 10 bands): from 3 s (63 irreducible k-points) to 4 s (434 irreducible k-points) on 4 vCPUs (Intel Xeon), summing to 10 s.", "Together these used 44 vCPU-minutes."]}}